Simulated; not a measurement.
{"formula": "K2InVF6", "space_group": "P-1", "property": "effective masses", "method": {"name": "r²SCAN+U without spin–orbit coupling or phonons, as the bare bands' conductivity masses, averaged over each edge's carriers at 300 K", "program": "The DFT code and BoltzTraP2 26.3.1"}, "notes": ["A carrier's mass is the harmonic mean over directions.", "The distance to the next band is the least at one k-point, among the states within 0.1 eV of the edge.", "A density-of-states mass is that of one band with both spins which would hold as many carriers.", "Spin–orbit coupling on its heavy atoms can change the masses markedly.", "The moments are held in their order, which a real crystal may have lost at 300 K. Another order, even of nearly the same energy, can halve or double a heavy mass.", "Values are capped at 50 mₑ. A heavier mass is only rough, and the interpolation's noise can make it far too light.", "These masses can depend strongly on the U, and with the same U two codes differed by a quarter in one of our tests. Real carriers in such a crystal may hop as small polarons, which are left out.", "Coordinates of k are in the reciprocal axes of the conventional cell.", "The remaining notes are on the crystal's structure and ground state.", "In our tests on five chlorides and bromides, the gap in r²SCAN with a U was up to 1.5 eV too narrow. We have tested no fluoride, whose gap may be several eV too narrow.", "r²SCAN+U can choose the wrong magnetic order, or give one to a crystal that really has none."], "caution": "Some of these results are doubtful; see the notes after them.", "structure": {"cell": {"a": 6.031, "b": 6.184, "c": 6.245, "alpha": 62.77, "beta": 62.01, "gamma": 61.12}, "sites": [["K", "2i", 0.2407, 0.261, 0.2716], ["In", "1a", 0, 0, 0], ["V", "1h", 0.5, 0.5, 0.5], ["F", "2i", 0.2181, 0.3388, 0.6717], ["F", "2i", 0.2427, 0.7986, 0.6145], ["F", "2i", 0.4039, 0.6576, 0.194]], "relaxed_in": "r²SCAN+U (U = 1 eV on V)", "starting_structure": "a calculated one from the Alexandria database"}, "values": {"electron_mass_mₑ": 19, "electron_masses_by_direction_mₑ": {"at 15° from c": 11, "at 15° from [1−10]": 15, "at 5° from [11−1]": "over 50"}, "electron_density_of_states_mass_mₑ": 15, "effective_density_of_conduction_states_at_300_K_per_cm3": 1.4e+21, "conduction_bottom_at": "zone-boundary point k = (0, 0.5, 0)", "distance_to_the_next_conduction_band_of_its_spin_eV": 1.32, "distance_to_the_conduction_bottom_of_the_other_spin_eV": 1.23, "hole_mass_mₑ": 11, "hole_masses_by_direction_mₑ": {"at 3° from [11−1]": 5.7, "at 2° from [1−11]": 12, "along [1−1−1]": "over 50"}, "hole_density_of_states_mass_mₑ": 9.0, "effective_density_of_valence_states_at_300_K_per_cm3": 6.7e+20, "valence_top_at": "near k = (0.49, 0.66, 0.17)", "distance_to_the_next_valence_band_of_its_spin_eV": 0.0, "distance_to_the_valence_top_of_the_other_spin_eV": 0.71}, "ground_state": {"method": "r²SCAN+U", "program": "dft", "energy_above_hull_meV_per_atom": 71, "magnetic_order": "ferromagnetic", "kind_of_order_is_decided_in_this_method": false}, "notes_on_the_results": {"notes": ["Electrons, whose edge lies at the zone-boundary point k = (0, 0.5, 0): 11.4 mₑ at 15° from c, 15.4 at 15° from [1−10] and 570 at 5° from [11−1], with a harmonic mean of 19.4. Their density-of-states mass, that of one band with both spins which would hold as many carriers as all their valleys do, is 14.6 mₑ. At the edge's own wavevector, the next band of its spin lies 1.51 eV higher. Among the states within 0.1 eV of the edge, that vertical distance falls to about 1.32 eV. The other spin's edge lies about 1.23 eV higher.", "Holes, whose edge lies at a point near k = (0.49, 0.66, 0.17): 5.74 mₑ at 3° from [11−1], 11.7 at 2° from [1−11] and 160 along [1−1−1], with a harmonic mean of 11.3. Their density-of-states mass, that of one band with both spins which would hold as many carriers as all their valleys do, is 8.96 mₑ. At the edge's own wavevector, the next band of its spin lies 0.11 eV lower. Among the states within 0.1 eV of the edge, that vertical distance falls to zero. The other spin's edge lies about 0.71 eV lower.", "HSE06 puts the valence top near k = (0.4, −0.25, 0.23), so the holes' masses may differ from these.", "The gap of these bands, 1.76 eV, is well under HSE06's, 3.47, but HSE06 can overstate the gaps of such compounds, so either may be the nearer.", "The remaining notes are on the crystal's structure and ground state.", "The magnetic order is undecided, since the lowest states are too close to rank with confidence.", "The gap depends on the order: in r²SCAN+U and on the same k-points, another state, with opposed spins and no net moment, has a gap that is 0.07 eV wider."], "on_the_method": {"known_error": "We have no test on magnets or on bands as narrow as its electrons' and holes', whose masses depend strongly on the functional and the U, and whose real carriers often hop as small polarons."}}, "run_times": {"this_property": ["r²SCAN+U single point with band energies, 5 runs (10 atoms, 6×6×6 k-mesh, spin-polarised): from 12 s (bands at 1 k-point) to 51 s (bands at 320 k-points) on 16 vCPUs (Intel Xeon), summing to 2.8 min.", "BoltzTraP2, band interpolation and Boltzmann transport (10 atoms, 3 bands, 427 irreducible k-points): 4 s on 4 vCPUs (AMD EPYC).", "Together these used 45 vCPU-minutes."]}}